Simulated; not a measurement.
{"formula": "BaPbSe2", "space_group": "Pmm2", "property": "band gap", "method": {"name": "HSE06, without phonons or spin–orbit coupling, but for the values that name the coupling", "program": "dft", "known_error": "In our tests on 56 compounds of Tl, Pb or Bi, HSE06 without spin–orbit coupling missed the measured gap by 0.5 eV on average, and was usually too wide."}, "notes": ["The change that spin–orbit coupling makes to the gap is from HSE06 made self-consistent with it.", "The gap with the coupling is the one to compare with measurement.", "In our tests on 16 gaps under 4 eV, HSE06 with the coupling was 0.2 eV narrower than measured on average, and it can be 1 eV narrower in an ionic crystal.", "Coordinates of k are in the reciprocal axes of the conventional cell."], "values": {"band_gap_eV": 1.6, "gap_type": "direct", "valence_top_at": "zone-boundary point k = (0, 0.5, 0.5)", "conduction_bottom_at": "zone-boundary point k = (0, 0.5, 0.5)", "least_direct_gap_eV": 1.6, "band_gap_with_spin_orbit_eV": 0.84, "least_direct_gap_with_spin_orbit_eV": 0.84}, "structure": {"cell": {"a": 4.498, "b": 6.378, "c": 4.591}, "sites": [["Ba", "1a", 0, 0, 0], ["Pb", "1d", 0.5, 0.5, 0.4778], ["Se", "1b", 0, 0.5, 0.0553], ["Se", "1c", 0.5, 0, 0.4985]], "relaxed_in": "r²SCAN+rVV10", "starting_structure": "a calculated one from the Alexandria database"}, "ground_state": {"method": "r²SCAN+rVV10", "program": "dft", "energy_above_hull_meV_per_atom": 25, "band_gap_eV": 1.41, "band_gap_with_spin_orbit_eV": 0.7, "magnetic_order": "none"}, "run_times": {"this_property": ["HSE06 single point with band energies, 2 runs (4 atoms): 9 s (36 k-points, bands at 3 k-points) and 16 s (108 k-points, bands at 7 k-points) on 16 vCPUs (Intel Xeon).", "HSE06+SOC single point with band energies (4 atoms, 36 k-points, bands at 3 k-points): 52 s on 16 vCPUs (Intel Xeon).", "Together these used 21 vCPU-minutes."]}}